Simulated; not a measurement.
{"formula": "C13H15FO2", "space_group": "P-1", "property": "band gap", "method": {"name": "HSE06, without phonons or spin–orbit coupling, but for the values that name the coupling", "program": "dft", "known_error": "In our tests on crystals of molecules or rare-gas atoms, HSE06's gap was 2 to 4.6 eV narrower than our G₀W₀'s and 3.8 narrower than one measured band gap, though 0.3 above one edge of absorption."}, "notes": ["Coordinates of k are in the reciprocal axes of the conventional cell."], "values": {"band_gap_eV": 5.53, "gap_type": "indirect", "valence_top_at": "zone-boundary point k = (0, 0.5, −0.5)", "conduction_bottom_at": "Γ", "least_direct_gap_eV": 5.59, "least_direct_gap_at": "Γ", "band_gap_with_spin_orbit_eV": 5.53}, "structure": {"cell": {"a": 7.396, "b": 7.805, "c": 9.976, "alpha": 108.73, "beta": 93.46, "gamma": 105.71}, "sites": [["C", "2i", 0.0122, 0.1795, 0.2627], ["C", "2i", -0.0044, 0.7127, 0.2134], ["C", "2i", 0.0291, 0.1955, 0.4186], ["C", "2i", 0.0807, 0.7549, 0.9899], ["C", "2i", 0.113, 0.2851, 0.0613], ["C", "2i", 0.126, 0.7508, 0.1257], ["C", "2i", 0.1568, 0.7477, 0.7504], ["C", "2i", 0.1772, 0.2875, 0.2092], ["C", "2i", 0.1955, 0.3259, 0.8386], ["C", "2i", 0.248, 0.325, 0.9744], ["C", "2i", 0.2385, 0.8021, 0.9061], ["C", "2i", 0.2846, 0.8227, 0.6553], ["C", "2i", 0.4989, 0.7488, 0.4983], ["H", "2i", 0.0306, 0.971, 0.8041], ["H", "2i", 0.0456, 0.7185, 0.3195], ["H", "2i", 0.0994, 0.1023, 0.4457], ["H", "2i", 0.1007, 0.3434, 0.4892], ["H", "2i", 0.1076, 0.5923, 0.7], ["H", "2i", 0.2323, 0.4355, 0.2834], ["H", "2i", 0.2964, 0.2288, 0.2058], ["H", "2i", 0.3026, 0.3545, 0.7723], ["H", "2i", 0.3142, 0.9553, 0.9512], ["H", "2i", 0.3424, 0.7297, 0.9186], ["H", "2i", 0.3972, 0.3548, 1.0143], ["H", "2i", 0.3999, 0.9548, 0.7134], ["H", "2i", 0.3946, 0.1174, 0.4347], ["H", "2i", 0.4298, 0.7722, 0.4085], ["H", "2i", 0.4325, 0.3607, 0.5421], ["O", "2i", 0.1659, 0.8656, 0.5602], ["O", "2i", 0.3635, 0.6828, 0.5803], ["F", "2i", 0.3131, 0.7892, 0.1755]], "relaxed_in": "r²SCAN+rVV10", "starting_structure": "a measured one from the Crystallography Open Database"}, "ground_state": {"method": "r²SCAN+rVV10", "program": "dft", "energy_above_hull_meV_per_atom": 184, "band_gap_eV": 4.73, "magnetic_order": "none"}, "notes_on_the_results": {"notes": ["Spin–orbit coupling doesn't change the gap in r²SCAN on this structure, and so is taken not to change HSE06's.", "The remaining notes are on the crystal's structure and ground state.", "Its volume ends 8% smaller than in the measured structure from which it began. The calculation leaves out thermal and zero-point expansion."]}, "run_times": {"this_property": ["HSE06 single point with band energies (62 atoms, 12 k-points, bands at 7 k-points): 33 s on 16 vCPUs (AMD EPYC).", "r²SCAN single point, 2 runs (62 atoms): 8 s (18 k-points) and 19 s (80 k-points) on 16 vCPUs (AMD EPYC).", "r²SCAN single point with band energies, 2 runs (62 atoms, 18 k-points): 13 s (bands at 37 k-points) and 25 s (bands at 106 k-points) on 16 vCPUs (AMD EPYC).", "r²SCAN+SOC single point with band energies (62 atoms, 18 k-points, with a search for the band edges over many further k-points): 19 s on 16 vCPUs (AMD EPYC).", "Together these used 31 vCPU-minutes.", "Of these, the runs added for a study of the band edges with spin–orbit coupling (methods run: r²SCAN, r²SCAN+SOC) used 22 vCPU-minutes.", "A calculation may also rest on runs that weren't added for it."]}}